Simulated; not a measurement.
{"property": "capture of carriers at a defect's level", "host": "4H-SiC", "formula": "SiC", "space_group": "P6_3mc", "defect": "an interstitial C next to an interstitial H", "symbol": "C_i–H_i", "level": "(0/-1)", "series": ["Capture at the levels of C_i–H_i in 4H-SiC", "Capture at the (0/-1) level of C_i in 4H-SiC, alone and with a neighbouring defect", "Capture at the (0/-1) level of H_i in 4H-SiC, alone and with a neighbouring defect"], "method": "Every value is calculated by DFT, and not measured, in our plane-wave PAW DFT code. Each is under its method's name: the screened hybrid HSE06; DD-r²SCAN, which is r²SCAN with a share of 1/ε∞ = 0.151 of unscreened exact exchange; the middle-range hybrid HISS; or plain r²SCAN, whose gap is too narrow. The cell has 160 sites, on r²SCAN's lattice, with a shifted 2×2×2 k-mesh and smooth cutoffs centred on 480 eV (HSE06 and HISS) and 510 eV (DD-r²SCAN and r²SCAN). Each charge's start came from a search of many sites, shapes and spins in r²SCAN and HSE06, on an earlier build. HSE06 relaxed those starts. To find two states that a downhill path joins, one charge's structure is then given the other charge and relaxed. Each method relaxed both states at those spins, and followed each along the line through the minima, with closed shells kept unpolarised. Lower electronic states were searched for at both minima's structures, and not at the other points. The points take a looser SCF tolerance than the default, which moved a test's energy by under 0.2 meV. Where the carrier leaves its orbital on the defect, the difference of the two curves is extended as a straight line. Levels have Kumagai and Oba's correction (Phys. Rev. B 89, 195205), and count from that method's own band edges. The ions beyond the cell are added, as a second vibration that a point charge displaces, to the relaxation energies, Huang–Rhys factors, light, barriers and cross-sections. Cross-sections follow Alkauskas, Yan and Van de Walle (Phys. Rev. B 90, 075202), on each method's anharmonic curves. All take HSE06's electron–phonon coupling with the bands within 26 meV of the edge, uncorrected for the cell's charge, and a point charge's Sommerfeld factor at HSE06's harmonic mean mass. That analysis is by our own code. There is no spin–orbit coupling, dispersion term, vibrational entropy or narrowing of the gap by vibrations.", "lab_check": {"result": "This kind missed most of the marks that were set before it was compared with measurements. Only its levels passed. The figures are HSE06's, mostly for Si, Ge and GaN, and no gate oxide or silicon nitride was checked.", "levels": "Passed in HSE06 and DD-r²SCAN, and missed in the other two. 55 of 57 were found, and missed by 0.13 eV on average (10% of the gap), and by up to 0.67. DD-r²SCAN's missed by 0.13, HISS's by 0.18 and r²SCAN's by 0.28. Differences within a host missed by 0.14 eV, which is 90% of their mean size, though those over 0.2 eV had the right sign in 93% of pairs. The only three in oxides (Ga₂O₃ and ZnO) were all about 0.4 eV too shallow (34 to 71% of their depth). HSE06's gaps of GaN and AlN are 8% too narrow, and the other hybrids' 5 to 16% too wide. Oxides' gaps may be further off.", "relaxation_energies": "Missed. 20 were too large by 0.17 eV on average (53% of the measured mean), as an offset and not a factor, and the other hybrids' were larger still. In GaN about 0.07 eV of that comes from how the measured ones are defined. Changes within a host were good to 28%, and those over 0.1 eV had the right sign in 96% of pairs. Ten phonon energies were 37% too low, largely as they leave out the ions beyond the cell.", "light": "Missed. All 16 energies were too low, by 0.45 eV on average (17%; DD-r²SCAN's missed by 12% and HISS's by 11%) and by up to 1.3 in ZnO, though changes over 0.2 eV within a host all had the right sign. Ten widths in GaN were within 11% on average, but their order was unreliable.", "cross_sections": "Missed badly. 30 of 44 got a value. The 16 that release under three times their relaxation energy were off by a median factor of 10, and by up to 10⁵. The other 14 were off by a median factor of about 6,000, and by up to 10¹⁰ or more, nearly all too low, as were all 7 at attractive centres.", "barriers": "Missed. The cross-sections' own had a value for only 11, which missed by 0.02 eV on average, or as much as their size. Of the 16 classical barriers on the curves, 8 were under 0.1 eV, and the rest were 0.12 to 2.3 eV. So a high barrier or a small cross-section here doesn't show that the real capture is slow."}, "known_error": "A random sample, of 69 levels of 25 defects, was repeated in HSE06 in a cell about twice as large, at one k-point. In gaps over 2 eV the levels moved by 0.3% of the gap on average, the relaxation energies by 1.5% of their mean and the barriers by 5% of theirs. In narrower gaps those were 1.3%, 7% and 27%, the last mostly in a few cases. Cross-sections typically moved under twofold, but at worst by over 10⁵ (in Ge). By the later, fuller set of those repeats, about one in nine distances between the minima, and one in seven Huang–Rhys factors, moved by 10% or more. Searching 26 crossings in all coordinates changed their barriers by about 20% of their mean, and lowered 5 by over 0.1 eV. In a small cell, VASP's HSE06 repeated 172 sums of the two relaxation energies to 0.3% of their mean in the wider gaps, and to 0.5% in the narrower. In one more it ended in another electronic state, and was 55% higher. A barrier that rests on an extended curve is rough. Searching 61 defects again, with three times the random moves, found a lower state at 7 of their 183 stable charges (4%).", "definitions": "Q is the mass-weighted distance along the straight line from the higher charge's minimum (x = 0) to the lower's (x = 1). A charge's relaxation energy is its energy at the other's structure above its own minimum. Its phonon energy is from the cell's curvature along Q about that minimum, and its Huang–Rhys factor counts the phonons in its relaxation. A barrier on the curves is the least classical energy at which the two states meet, with the carrier at its band's edge. Tunnelling or a crossing off the line can make a real activation energy far lower, and a repulsive centre's field adds to it. Marcus's is (released − λ)²/4λ, for the mean relaxation energy λ, where the two are within twofold. A capture is inverted if it releases more than the final charge's relaxation energy. Light's energies are vertical ones, between the level and that band's edge. They're given where they lie in the gap and both charges keep the carrier on the defect, and don't show that it glows. A width is at half height, for a Gaussian. It takes one vibration along the line for all those in the cell, and so is narrower than they would give wherever soft and stiff ones both take part. A cross-section is for direct capture by many phonons alone, into one final structure, and is the coefficient over √(3kT/m), with the density-of-states mass. It leaves out capture through excited or hydrogen-like states, other vibrations, Auger capture and light, so a real one can be far larger. The carrier is taken to be in its band, though many oxides trap holes by themselves. A host's atom between the sites, with an empty site beside it, has sometimes just swung aside by about 1 Å, with its bonds whole. A small v is a vacancy.", "notes_with_values_in_HSE06_unless_they_name_another_method": ["Some of these results are doubtful; see the notes after them."], "band_gap_eV": {"HSE06": 3.14, "DD-r²SCAN": 3.5, "HISS": 3.68, "r²SCAN": 2.61}, "level_above_valence_band_eV": {"HSE06": 2.7, "DD-r²SCAN": 2.92, "HISS": 3.13, "r²SCAN": 2.32}, "distance_between_the_minima_u½Å": {"HSE06": 0.6, "DD-r²SCAN": 0.6, "HISS": 0.62, "r²SCAN": 0.57}, "longest_move_of_an_atom_Å": {"HSE06": 0.05, "DD-r²SCAN": 0.05, "HISS": 0.05, "r²SCAN": 0.05}, "part_of_each_relaxation_energy_from_ions_beyond_the_cell_eV": 0.09, "states": [{"charge": 0, "net_spin_μB": 1, "structure_in_HSE06": "One H lies between the sites, with 1 C at 1.09 Å. One C lies 0.78 Å from a 4-fold site of C, with 1 H at 1.09 Å, 1 C at 1.40 Å and 2 Si at 1.81 Å. Those two atoms are 1.09 Å apart. Of the host's other atoms, these have drawn apart: C–Si from 1.88 to 2.59 Å and C–Si from 1.88 to 2.59 Å.", "relaxation_energy_eV": {"HSE06": 0.35, "DD-r²SCAN": 0.36, "HISS": 0.4, "r²SCAN": 0.32}, "phonon_energy_meV": {"HSE06": 77, "DD-r²SCAN": 79, "HISS": 81, "r²SCAN": 76}, "Huang_Rhys_factor": {"HSE06": 4.1, "DD-r²SCAN": 4.2, "HISS": 4.5, "r²SCAN": 3.7}}, {"charge": -1, "net_spin_μB": 0, "structure_in_HSE06": "One H lies between the sites, with 1 C at 1.10 Å. One C lies 0.79 Å from a 4-fold site of C, with 1 H at 1.10 Å, 1 C at 1.44 Å and 2 Si at 1.79 Å. Those two atoms are 1.10 Å apart. Of the host's other atoms, these have drawn apart: C–Si from 1.88 to 2.60 Å and C–Si from 1.88 to 2.59 Å.", "relaxation_energy_eV": {"HSE06": 0.33, "DD-r²SCAN": 0.34, "HISS": 0.37, "r²SCAN": 0.29}, "phonon_energy_meV": {"HSE06": 76, "DD-r²SCAN": 78, "HISS": 81, "r²SCAN": 74}, "Huang_Rhys_factor": {"HSE06": 3.9, "DD-r²SCAN": 3.9, "HISS": 4.3, "r²SCAN": 3.5}}], "electron_capture": {"reaction": "C_i–H_i(0) + e⁻ → C_i–H_i(-1)", "centre": "neutral", "energy_released_eV": {"HSE06": 0.44, "DD-r²SCAN": 0.58, "HISS": 0.55, "r²SCAN": 0.29}, "barrier_on_the_curves_eV": {"HSE06": 0.01, "DD-r²SCAN": 0.05, "HISS": 0.02, "r²SCAN": 0.0}, "Marcus's_barrier_eV": {"HSE06": 0.01, "DD-r²SCAN": 0.04, "HISS": 0.02, "r²SCAN": 0.0}, "emitted_light_eV": {"HSE06": 0.12, "DD-r²SCAN": 0.25, "HISS": 0.17}, "absorbed_light_that_frees_the_carrier_eV": {"HSE06": 0.79, "DD-r²SCAN": 0.95, "HISS": 0.94, "r²SCAN": 0.61}, "direct_multiphonon_cross_section_at_300_K_cm²": {"HSE06": 6.3e-16, "DD-r²SCAN": 3.8e-16, "HISS": 5.4e-16, "r²SCAN": 6.5e-16}, "its_range_among_the_hybrids_in_decades": 0.2, "in_HSE06": {"coupling_eV_per_u½Å": 0.031, "coupling_taken_at": "C_i–H_i(-1)", "Sommerfeld_factor_at_300_K": 1.0, "coefficient_at_300_K_cm³_per_s": 1.2e-08, "cross_section_cm²": {"150 K": 8.8e-16, "450 K": 5.2e-16}, "its_activation_energy_near_300_K_eV": -0.01}}, "hole_capture": {"reaction": "C_i–H_i(-1) + h⁺ → C_i–H_i(0)", "centre": "attractive", "energy_released_eV": {"HSE06": 2.7, "DD-r²SCAN": 2.92, "HISS": 3.13, "r²SCAN": 2.32}, "barrier_on_the_curves_eV": {"HSE06": "over 2.5", "DD-r²SCAN": "over 2.5", "HISS": "over 2.5", "r²SCAN": "over 2.5"}, "Marcus's_barrier_eV": {"HSE06": "over 2.5", "DD-r²SCAN": "over 2.5", "HISS": "over 2.5", "r²SCAN": "over 2.5"}, "emitted_light_eV": {"HSE06": 2.35, "DD-r²SCAN": 2.56, "HISS": 2.74, "r²SCAN": 2.0}, "its_width_at_0_K_eV": {"HSE06": 0.42, "DD-r²SCAN": 0.43, "HISS": 0.45, "r²SCAN": 0.4}, "absorbed_light_that_frees_the_carrier_eV": {"HSE06": 3.02, "DD-r²SCAN": 3.26, "HISS": 3.51, "r²SCAN": 2.61}, "doubts_on_the_cross_section": "In HSE06 the capture releases over three times its relaxation energy, where one vibration gives far too little, and other routes usually take over. An attractive centre often captures much faster through its hydrogen-like states.", "direct_multiphonon_cross_section_at_300_K_cm²": {"HSE06": "under 1e-24", "DD-r²SCAN": "under 1e-24", "HISS": "under 1e-24", "r²SCAN": "under 1e-24"}, "in_HSE06": {"coupling_eV_per_u½Å": 0.018, "coupling_taken_at": "C_i–H_i(0)", "Sommerfeld_factor_at_300_K": 13.0}}, "agreement_between_methods": {"the_level_lies": {"in the gap's upper half": "HSE06, DD-r²SCAN, HISS and r²SCAN"}, "the_lower_barrier_on_the_curves_is": {"the electron's": "HSE06, DD-r²SCAN, HISS and r²SCAN"}, "the_electron's_capture_is": {"inverted": "HSE06, DD-r²SCAN, HISS and r²SCAN"}, "the_hole's_capture_is": {"inverted": "HSE06, DD-r²SCAN, HISS and r²SCAN"}, "range_of_λ_among_the_hybrids_as_percent_of_its_mean": 14}, "atoms_in_HSE06": {"orbital_that_takes_the_carrier": "By Löwdin's projections at x = 0.5 and one k-point, which can make like atoms differ, it has 54% on C2 (mostly p) and 6% on C1 (mostly p), and 6% on the half of the atoms that is furthest from the defect.", "bonds_and_near_distances_that_change_most_Å_from_0_to_-1": ["Si3–C2 1.781 → 1.723", "Si6–C2 1.767 → 1.726", "C2–C1 1.398 → 1.436", "Si3–C5 1.899 → 1.925", "Si3–C6 1.899 → 1.924", "Si1–C1 1.812 → 1.787"], "columns": "atom | place at x = 0, in Å from the defect's middle | move to x = 1, in Å | moments at x = 0 and 1, in μB | Bader charges likewise", "nearest_atoms": ["C1 | -0.30 -0.17 0.42 | 0.01 0.00 0.01 | 0.09 0.00 | -1.35 -1.46", "H1 | 0.30 0.17 -0.42 | 0.00 0.00 0.00 | 0.01 0.00 | -0.09 -0.10", "C2 | -1.44 -0.83 -0.07 | -0.02 -0.01 -0.02 | 0.43 0.00 | -1.57 -1.93", "Si1 | 0.81 -1.46 1.05 | -0.01 0.01 -0.02 | 0.04 0.00 | 2.88 2.88", "Si2 | -0.86 1.43 1.05 | 0.01 -0.02 -0.02 | 0.04 0.00 | 2.88 2.88", "Si3 | -1.11 -0.64 -1.82 | -0.01 -0.01 0.05 | 0.07 0.00 | 2.89 2.88", "C3 | 0.65 2.24 0.31 | 0.01 0.01 -0.01 | 0.01 0.00 | -2.84 -2.85", "C4 | 2.27 -0.55 0.32 | 0.02 0.00 0.00 | 0.01 0.00 | -2.84 -2.85", "Si4 | 2.11 -0.57 -1.59 | 0.00 0.00 0.00 | 0.00 0.00 | 2.83 2.83", "Si5 | 0.56 2.12 -1.59 | 0.00 0.00 0.00 | 0.00 0.00 | 2.84 2.83", "C5 | 0.55 -1.45 -2.25 | 0.01 0.01 -0.01 | 0.01 0.00 | -2.84 -2.85", "C6 | -0.98 1.21 -2.25 | 0.02 0.00 -0.01 | 0.01 0.00 | -2.84 -2.85", "Si6 | -2.70 -1.56 0.92 | 0.01 0.01 -0.03 | 0.05 0.00 | 2.90 2.90", "C7 | -2.57 -3.30 0.29 | -0.03 -0.02 0.01 | 0.03 0.00 | -2.85 -2.87", "C8 | -4.15 -0.57 0.29 | -0.03 -0.01 0.01 | 0.03 0.00 | -2.85 -2.87"]}, "curves_in_HSE06": {"columns": "x | Q in u½Å | the cell's energy in eV above its own minimum, of C_i–H_i(0) | of C_i–H_i(-1). Brackets mark a point that the curve leaves out, as one charge's electrons are changing their state there or before it, and a dash one that wasn't obtained.", "points": ["-3.31 | -1.99 | 2.586 | (3.513)", "-2.40 | -1.44 | 1.391 | (2.396)", "-1.55 | -0.93 | 0.593 | 1.422", "-0.74 | -0.44 | 0.137 | 0.690", "0.00 | 0.00 | 0.000 | 0.237", "0.25 | 0.15 | 0.016 | 0.135", "0.50 | 0.30 | 0.064 | 0.061", "0.75 | 0.45 | 0.146 | 0.015", "1.00 | 0.60 | 0.261 | 0.000", "1.76 | 1.05 | 0.818 | 0.147", "2.52 | 1.51 | 1.713 | 0.611", "3.28 | 1.97 | 2.943 | 1.411", "4.06 | 2.43 | 4.574 | 2.613"]}, "host_crystal": {"primitive_cell_Å": ["3.0779 0.0000 0.0000", "-1.5390 2.6655 0.0000", "0.0000 0.0000 10.0772"], "supercell_matrix": [[0, 4, 0], [2, -1, -1], [-5, -2, 0]], "nearest_image_Å": 12.3, "means_over_directions_in_r²SCAN": {"optical_permittivity": 6.64, "static_permittivity": 10.0, "mean_longitudinal_optical_phonon_meV": 121}, "masses_of_one_band_and_valley_in_HSE06": {"electron": {"density_of_states": 0.35, "harmonic_mean": 0.34}, "hole": {"density_of_states": 1.6, "harmonic_mean": 0.68}}}, "notes_on_the_results": {"notes_with_values_in_HSE06_unless_they_name_another_method": ["This C_i–H_i(-1) lies 0.04 eV above the lowest that was found at that charge. The level between the two charges' lowest states is at 2.66 eV from the valence band's edge."]}, "run_times": ["HSE06 relaxation and search for lower electronic states in our DFT code, 3 runs (162 atoms): 26 to 32 s each on one H100.", "HSE06 in our DFT code: both charges' relaxations, the points of both curves, and the searches for lower electronic states (162 atoms): 197 s on one H100.", "HSE06 relaxation of the perfect supercell, and band edges in the primitive cell, in our DFT code (160 atoms): 14 s on one H200.", "HSE06 electron–phonon couplings with the band edges in our DFT code (162 atoms): 147 s on one H100.", "DD-r²SCAN in our DFT code: both charges' relaxations, the points of both curves, and the searches for lower electronic states (162 atoms): 262 s on one H100.", "DD-r²SCAN relaxation of the perfect supercell, and band edges in the primitive cell, in our DFT code (160 atoms): 15 s on one H200.", "HISS in our DFT code: both charges' relaxations, the points of both curves, and the searches for lower electronic states (162 atoms): 225 s on one H100.", "HISS relaxation of the perfect supercell, and band edges in the primitive cell, in our DFT code (160 atoms): 38 s on one H200.", "r²SCAN in our DFT code: both charges' relaxations, the points of both curves, and the searches for lower electronic states (162 atoms): 1,202 s on 32 vCPUs (AMD EPYC 9755).", "r²SCAN relaxation of the perfect supercell, and band edges in the primitive cell, in our DFT code (160 atoms): 17 s on 32 vCPUs (AMD EPYC)."]}